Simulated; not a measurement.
{"formula": "WOF4", "space_group": "I4", "property": "Pockels effect", "method": {"name": "r²SCAN perturbation theory for χ⁽²⁾, the Raman tensors and the Born charges, and r²SCAN+rVV10 finite displacements for the vibrations at Γ, in a clamped cell at 0 K and at low optical frequency", "program": "The DFT code, with our own scripts for combining those by Veithen, Gonze and Ghosez's formula", "known_error": "In our tests on ten bulk crystals with gaps over 1.5 eV in r²SCAN, a main entry was typically 16% from the measured one and 0.6 to 1.3 times it, but three or four times off against films of AlN and GaN, and other entries were rougher."}, "notes": ["r is in Voigt's notation, with x, y and z along a, b and c. Symmetry gives the entries that aren't listed, and all change sign in the inverted crystal.", "Each largest value is over all polarisations of the light and directions of the field. The field's sense, which isn't given, is the one that makes r positive, and its parts' signs follow that.", "A field E changes the refractive index n by −n³rE/2.", "The values leave out spin–orbit coupling.", "The remaining notes are on the crystal's structure and ground state.", "In a wide-gap oxide of Ti, V, Nb, Ta, Mo or W, the gap in r²SCAN+rVV10 is typically 0 to 15% below the measured edge of absorption, by our tests.", "With spin–orbit coupling a gap in r²SCAN+rVV10 is usually too narrow, so it needn't be nearer the real one than the gap without."], "structure": {"cell": {"a": 6.317, "c": 3.955}, "sites": [["W", "2a", 0, 0, 0], ["O", "2a", 0, 0, 0.4346], ["F", "8c", 0.0857, 0.2746, 0.9186]], "relaxed_in": "r²SCAN+rVV10", "starting_structure": "a calculated one from the Materials Project"}, "values": {"largest_r_pm_per_V": 9.41, "largest_n3r_pm_per_V": 51.5, "largest_n3r_over_the_permittivity_along_the_field_pm_per_V": 9.16, "of_the_largest_r": {"light_polarised": "along c", "field": "along c", "electrons_part_pm_per_V": 2.67, "ions_part_pm_per_V": 6.74, "clamped_permittivity_along_the_field": 5.62, "vibrations_that_give_most": [{"frequency_cm-1": 895, "part_pm_per_V": 4.3, "kinetic_energy": "92% on O"}, {"frequency_cm-1": 243, "part_pm_per_V": 2.52, "kinetic_energy": "73% on F and 26% on W"}]}, "r_pm_per_V": {"r33": 9.41, "r13": 1.64, "r51": 0.55, "r41": 0.03}, "electrons_parts_pm_per_V": {"r33": 2.67, "r13": 0.73, "r51": 0.58, "r41": 0.0}, "ions_parts_pm_per_V": {"r33": 6.74, "r13": 0.9, "r51": -0.03, "r41": 0.03}, "refractive_indices_for_light_polarised": {"across c": 1.567, "along c": 1.763}}, "ground_state": {"method": "r²SCAN+rVV10", "program": "dft", "energy_above_hull_meV_per_atom": 0, "magnetic_order": "none"}, "notes_on_the_results": {"notes": ["The electrons' response keeps r²SCAN's own gap, which is about 5.0 eV on its k-mesh, though a mesh can miss the band edges. The cell is clamped, as above its acoustic resonances, so the part that a piezoelectric strain adds is left out.", "The product n³r is largest for about the same light and field as r.", "The ratio of n³r to the clamped permittivity along the field is largest for about the same light and field as r."]}, "run_times": {"this_property": ["r²SCAN DFPT Raman tensors and χ⁽²⁾ with their ground state (6 atoms, 4×4×4 k-mesh, 7×7×7 k-mesh for the density and further k-points of its own for the field's response): 25 s on 16 vCPUs (AMD EPYC).", "r²SCAN+rVV10 finite-difference Γ-point phonons with their ground state (6 atoms, 108 k-points): 18 s on 16 vCPUs (AMD EPYC).", "r²SCAN DFPT permittivity and Born charges with their ground state (6 atoms, 108 k-points, further k-points of its own for the field's response): 20 s on 4 vCPUs (AMD EPYC).", "Together these used 13 vCPU-minutes."]}}